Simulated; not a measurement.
{"formula": "KAu(IO3)4", "space_group": "C2", "property": "lattice thermal conductivity", "of": {"temperature_K": 300}, "method": {"name": "the phonons' Boltzmann equation with three-phonon, four-phonon and isotope scattering, and wave-like tunnelling between branches, on forces from r²SCAN", "program": "The DFT code, phono3py 4.13 and FourPhonon 1.3, with our own scripts for the force constants", "known_error": "In our test of r²SCAN near 300 K on 7 crystals with such strongly damped phonons, it was typically a factor of 1.4 from the measured value, and mostly too low."}, "notes": ["The crystal is taken as perfectly ordered, and any mixing of its elements on one kind of site, as in a solid solution, would usually lower the conductivity, and greatly if their masses differ widely.", "The conductivity is a mean over directions, for the perfect lattice as it is at 0 K, whether or not that survives to this temperature.", "The force constants were fitted to the forces in 142 randomly displaced supercells, with Born charges found by perturbation theory with r²SCAN.", "The strongest bonds set the cubic forces' share, which says little of a loosely held atom.", "The carriers' medians are weighted by the heat that each mode carries, and that of the free path needn't be the product of the other two. These medians follow whichever modes still carry the heat, so more scattering can raise them.", "Branches are counted from the lowest at each wavevector.", "The phonons' mesh has 378 wavevectors, and a listed mode's share of the heat is that of all its equivalent wavevectors together. The modes nearest Γ also stand for the longer waves that the mesh misses, so their shares, and those of the lowest frequencies, depend on the mesh. The four-phonon rates are sampled at random, so the lifetime and share of a mode that is scattered mostly that way can be far off.", "Tunnelling between branches is in the conductivity, and is left out of the shares of the heat and of the medians.", "An element's sites are numbered in the order in which the structure lists them.", "Wavevectors q are in the reciprocal axes of the conventional cell.", "The values leave out spin–orbit coupling.", "The remaining notes are on the crystal's structure and ground state.", "In our tests on compounds of Rh, Ir, Pd, Pt or Au with oxygen or a halogen, the gap in r²SCAN was typically 30 to 50% narrower than HSE06's, which may itself be too wide."], "caution": "Some of these results are doubtful; see the notes after them.", "values": {"conductivity_W_per_m_K": 0.82, "conductivity_by_axis_W_per_m_K": {"a": 0.95, "b": 0.52, "c": 0.96}, "principal_conductivities_W_per_m_K": [0.52, 0.94, 1.0], "isotopically_pure_conductivity_W_per_m_K": 0.82, "conductivity_in_100_nm_grains_W_per_m_K": 0.74, "conductivity_by_axis_within_one_100_nm_grain_W_per_m_K": {"a": 0.87, "b": 0.46, "c": 0.88}, "frequency_below_which_heat_is_carried_in_100_nm_grains_cm-1": {"50%": 32, "90%": 262}, "percent_of_heat_by_the_lowest_three_branches_in_100_nm_grains": 70, "lattice_thermal_diffusivity_mm2_per_s": 0.41, "isochoric_heat_capacity_MJ_per_m3_K": 1.99, "heat_carriers": {"median_free_path_nm": 9.5, "median_speed_km_per_s": 1.6, "median_lifetime_ps": 5.4, "percent_of_heat_capacity_that_carries_half_the_heat": 0.81}, "frequency_below_which_heat_is_carried_cm-1": {"50%": 29, "90%": 241}, "percent_of_heat_by_frequency_cm-1": {"0 to 50": 74, "50 to 100": 8, "100 to 150": 5, "150 to 200": 2, "200 to 250": 2, "250 to 300": 2, "300 to 350": 3, "over 350": 4}, "percent_of_heat_by_branch": {"1": 27, "2": 25, "3": 22, "4": 2, "5": 2, "6": 1, "7 to 54": 22}, "modes_that_carry_the_most_heat": [{"branch": 3, "at": "q = (0, 1/9, 0)", "equivalent_wavevectors": 2, "frequency_cm-1": 15, "speed_km_per_s": 2.1, "lifetime_ps": 27, "percent_of_heat": 2.8}, {"branch": 2, "at": "q = (0, 1/9, 1/7)", "equivalent_wavevectors": 4, "frequency_cm-1": 15, "speed_km_per_s": 1.9, "lifetime_ps": 16, "percent_of_heat": 2.2}, {"branch": 3, "at": "q = (0, 1/9, 1/7)", "equivalent_wavevectors": 4, "frequency_cm-1": 26, "speed_km_per_s": 2.7, "lifetime_ps": 7.3, "percent_of_heat": 2.1}, {"branch": 2, "at": "q = (1/3, 0, 0)", "equivalent_wavevectors": 2, "frequency_cm-1": 18, "speed_km_per_s": 2.0, "lifetime_ps": 17, "percent_of_heat": 2.1}, {"branch": 2, "at": "q = (0, 0, 1/7)", "equivalent_wavevectors": 2, "frequency_cm-1": 12, "speed_km_per_s": 2.1, "lifetime_ps": 24, "percent_of_heat": 2.0}, {"branch": 1, "at": "q = (0, 0, 1/7)", "equivalent_wavevectors": 2, "frequency_cm-1": 10, "speed_km_per_s": 1.8, "lifetime_ps": 31, "percent_of_heat": 1.9}, {"branch": 3, "at": "q = (0, 0, 1/7)", "equivalent_wavevectors": 2, "frequency_cm-1": 18, "speed_km_per_s": 2.9, "lifetime_ps": 12, "percent_of_heat": 1.9}, {"branch": 1, "at": "q = (0, 1/9, 1/7)", "equivalent_wavevectors": 4, "frequency_cm-1": 9, "speed_km_per_s": 1.4, "lifetime_ps": 25, "percent_of_heat": 1.9}], "heat_capacity_weighted_anharmonic_linewidth_percent_of_frequency": 4.4, "cubic_forces_at_classical_thermal_displacements_percent_of_harmonic": 16, "four_phonon_percent_of_heat_carrying_phonons_scattering": 19, "tunnelling_percent_of_conductivity": 32}, "structure": {"cell": {"a": 13.477, "b": 5.485, "c": 8.373, "beta": 108.96}, "sites": [["K", "2a", 0, -0.008, 0], ["Au", "2b", 0, 0.8187, 0.5], ["I", "4c", 0.1533, 0.506, 0.3423], ["I", "4c", 0.1786, 0.5553, 0.8341], ["O", "4c", 0.0263, 0.4297, 0.1983], ["O", "4c", 0.1029, 0.8366, 0.7308], ["O", "4c", 0.1177, 0.82, 0.4043], ["O", "4c", 0.15, 0.3466, 0.5291], ["O", "4c", 0.1984, 0.1473, 0.1888], ["O", "4c", 0.1962, 0.6819, 0.0409]], "relaxed_in": "r²SCAN", "starting_structure": "a calculated one from the Materials Project"}, "ground_state": {"method": "r²SCAN", "program": "dft", "energy_above_hull_meV_per_atom": 0, "magnetic_order": "none"}, "notes_on_the_results": {"notes": ["The direction of the lowest principal value lies along b.", "The conductivity would be 19% higher without four-phonon scattering, and unchanged in the relaxation-time approximation.", "Our own correction for the longest sound waves, which phono3py's mesh samples poorly, gives 10% of the conductivity.", "The grains' walls are taken to scatter every phonon. The conductivity in grains includes 0.26 W/(m K) of tunnelling, which was calculated again with the walls' scattering added to the modes' widths. The values by axis within one grain include tunnelling.", "Tunnelling isn't calculated again for the mean values without four-phonon scattering and with one isotope of each element, but is held at 0.26 W/(m K).", "By the fitted force constants, the lowest optical mode at Γ is 56 cm⁻¹, with 63% of its kinetic energy on I (44% on I1 and 18% on I2) and 35% on O (12% on O3); and the lowest mode of the waves that double the cell, at q = (1/2, 1/2, 1/2), is 30 cm⁻¹, with 44% of its kinetic energy on I (28% on I2 and 15% on I1), 30% on Au and 21% on O. Under 40 cm⁻¹ the fit can be off by tens of cm⁻¹, and can hide a weak instability. A mode can be low because its atoms are heavy, so these shares needn't show which atom is held most loosely.", "At 300 K its phonons are strongly damped. Heat then also shifts their frequencies, which is left out, and can change the value by a third or more.", "A separate calculation of its harmonic spectrum, by frozen waves, found no imaginary mode at its own wavevectors."]}, "run_times": {"this_property": ["Drawing of randomly displaced supercells: 2 s on 4 vCPUs (AMD EPYC).", "r²SCAN single point, 136 runs: from 5 s (90 atoms, 2 k-points) to 43 s (90 atoms, 4 k-points) on 16 vCPUs, summing to 39 min.", "r²SCAN single point, 10 runs (54 atoms): from 24 s to 44 s (both of those: 4 k-points) on 4 vCPUs (Intel Xeon), summing to 5.5 min.", "r²SCAN DFPT permittivity and Born charges with their ground state (18 atoms, 50 k-points, further k-points of its own for the field's response): 20 s on 16 vCPUs (Intel Xeon).", "phono3py and FourPhonon, phonon Boltzmann transport with three-phonon scattering and randomly sampled four-phonon processes, after a fit of force constants to given forces (18 atoms, 378 three-phonon q-points): 10 min on 16 vCPUs (AMD EPYC).", "Together these used 14 vCPU-hours."]}}